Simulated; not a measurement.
{"subject": "A step of wet etching: the Si–N bond of Si(OSiH₃)₂(NH₂)–NHSiH₃, attacked in water by HF, with 3 further water molecules", "context": "The cluster is a free molecule that stands for one site of silicon oxynitride, with no lattice to hold it. The etchant is met in dilute HF. Clusters and etchants are crossed systematically, so this needn't be a workable etch, and one step's rate isn't a film's etch rate.", "cluster_smiles": "N[Si:1](O[SiH3])(O[SiH3])[NH:2][SiH3]", "etchant_smiles": "[FH:3]", "numbered_atoms": "1 is the centre, 2 leaves it, and 3 or an atom like it attacks. Protons on N, O, S and halogens are free to move, so the names are of the starting forms.", "total_charge": 0, "method": {"search": "A learned potential (OrbMol-v2), with a correction for the solvent that we fitted to DFT, searched at random for the complexes, intermediates and saddles, with protons passing directly or by way of the other molecules. It kept only paths on which the named etchant breaks the named bond, though a water may bind the centre too, and which leave the cluster's other bonds whole. So an attack by another of the molecules, on another bond or on a capping group may be faster. Most of that search ran on a quicker network that we taught to copy the potential, which then refined the lowest. All structures are closed shells, so no path by way of radicals, or of the solid's own electrons and holes, was searched.", "structures_and_vibrations": "B3LYP-D4 in PySCF, in a C-PCM continuum of water with SMD's radii (but at least 2 Å for metals), then converged the lowest candidates, followed each saddle downhill to both its ends by relaxations in short steps, and gave the vibrations, by differences of its forces. Its basis is def2-SVP on H to F, and def2-TZVP on heavier atoms without the main groups' f functions, with diffuse functions on N, chalcogens and halogens. Every structure, vibration and energy here is from DFT or beyond. ", "energies": "Final energies are single points by PySCF, in the def2-TZVPD basis with density fitting, in SMD's continuum of water at 25 °C, with SMD18's radii for Br and I and at least 2 Å for each metal. Elements past Kr have def2's scalar-relativistic core potentials, and there is no other relativity, no spin–orbit coupling and no counterpoise correction. The second continuum is C-PCM, with 1.2 times the van der Waals radii (1.32 Å for H, and at least 2.4 Å for metals) and no surface tensions. The values in a vacuum are on the same structures. There most ions with two or more negative charges don't bind their last electrons, which only the basis holds in. CCSD(T) is a composite estimate of its basis limit in a vacuum, with ωB97M-V's solvation energy added: Hartree–Fock in quadruple zeta, MP2's correlation extrapolated from triple and quadruple zeta (both by PySCF), and Psi4's DLPNO-CCSD(T) less its local MP2 in triple zeta, with its normal cut-offs, but for a tight one on pairs and looser ones on triples. The bases are jun-cc-pV(n+d)Z for H, B to F and Al to Cl, cc-pwCVnZ for the d block, and aug-cc-pwCVnZ less its highest diffuse shell for the heavier p block, with core potentials from Cu on. The d block's outer cores and the heavier p block's d shells are correlated, and other cores are frozen. On 14 small reactions of ours, the local approximation was 0.014 eV (0.6% of their mean size) from canonical CCSD(T) on average, and at most 0.04 eV (3%), and bound every complex a little too weakly.", "charges_and_bond_orders": "Charges, Wiberg's bond orders (both in intrinsic atomic orbitals) and frontier levels are ωB97M-V's in SMD. Atoms are numbered by their lines in that point's own structure, and angles are in degrees.", "free_energies": "A free energy adds to each method's energy the zero-point and thermal terms of a rigid rotor and harmonic oscillator, with Grimme's free-rotor entropy for soft modes, at 1 mol/L. Each state is the lowest arrangement that was found for it, with no symmetry number or entropy of conformers, so values are for one bond. Changes of conformer and of hydrogen bonds, the moves of protons away from an intermediate's centre or within the reactants' and products' complexes, and a metal's uptake of water are all taken to be fast.", "barriers_and_rates": "The barrier is the largest rise in free energy along the path, from the separate reactants, their complex, or any intermediate that is reached before that rise's top. B3LYP-D4, with estimated thermal terms, judges which minima off the path are so reached. But where such a minimum seemed deep enough to raise the barrier, and its way in lay within about 30 kJ/mol of that top, ωB97M-V at 25 °C settles it for all methods. Every method's barrier is along the path that is lowest by ωB97M-V, which needn't be its own lowest. Rates are Eyring's, with no tunnelling or recrossing. The continuum is that of pure water at 25 °C at every temperature, which is a rough stand-in for a hot or concentrated bath, and its own entropy is counted in the energy. Bringing molecules together costs a gas's entropy here, so a barrier from the separate reactants probably grows too fast with temperature, by roughly 15 kJ/mol in 100 K, and these rates give no reliable activation energy."}, "known_errors": "These calculations missed their check against measurements, in every method. On 31 measured rates of molecules in water, ωB97M-V's barriers are 13 kJ/mol (17%) off on average, which is over a hundredfold in rate. It orders 49 of 53 clearly different pairs of molecules' rates rightly, but its differences are about as far off as the measured ones are large. Against 19 etch rates of Si, Ge and their compounds, each taken as one site's barrier, it's 27 kJ/mol (30%) off, and orders only 16 of 21 clear pairs rightly, so it doesn't predict selectivities. Its 22 activation energies are 30 kJ/mol (51%) too low on average. No molecule tested an oxidation, fluoride's attack on Si, or any bond of Si or Ge but Si–O, and nothing tested HfO₂, ZrO₂, a low-k film or any III–V compound but AlN. For Si–N bonds, ωB97M-V's barriers are 38 kJ/mol (40%) too low on average against six etch rates of silicon nitride, and they wrongly make it faster than silica in dilute HF. In our own tests, three new searches in place of the one, with an earlier and less thorough way of following them up, moved 102 barriers by 4 kJ/mol (6%) on average, 13 of them by over 10, and by at most 26. Converging and vibrating the structures again in a triple-zeta basis on every atom moved 21 smaller cases' barriers by 1.2 kJ/mol (1.4%) on average, and by at most 4. The forces leave out the grid's response. Adding it, on a finer grid, moved 34 structures' free energies by 0.3 kJ/mol on average (0.4% of a typical barrier), and by at most 3.", "separate_reactants": {"about": "The zero of every level is the cluster alone at 1 mol/L, and the etchant together with its waters at 1 mol/L, each in the continuum.", "cluster": {"centre": "Si2", "centre's_charge": 1.84, "centre's_neighbours": [{"atoms": "Si2–N3", "group": "NH(Si), which leaves", "length_ang": 1.706, "bond_order": 0.78, "charge": -1.2, "hydrogen_bonds_accepted": 0}, {"atoms": "Si2–N1", "group": "NH₂", "length_ang": 1.695, "bond_order": 0.85, "charge": -1.05, "hydrogen_bonds_accepted": 0, "angle_from_the_leaving_atom": 111}, {"atoms": "Si2–O5", "group": "O(Si)", "length_ang": 1.646, "bond_order": 0.68, "charge": -1.02, "hydrogen_bonds_accepted": 0, "angle_from_the_leaving_atom": 103}, {"atoms": "Si2–O7", "group": "O(Si)", "length_ang": 1.642, "bond_order": 0.7, "charge": -1.02, "hydrogen_bonds_accepted": 0, "angle_from_the_leaving_atom": 114}], "highest_filled_eV": -9.885, "lowest_empty_eV": 0.832}, "etchant_with_its_waters": {"molecules": "HF + 3 H₂O", "highest_filled_eV": -11.694}}, "mechanism": "associative: the centre takes a new group, and the bond breaks afterwards", "lowest_path_found": [{"point": "the reactants' complex", "molecules": "Si₄H₁₃N₂O₂⁺ + F⁻ + 3 H₂O", "free_energy_at_25_C_kJ_per_mol": {"ωB97M-V": 16.6, "PBE0-D3(BJ)": 11.1, "r²SCAN-D4": 10.6, "LC-ωPBE-D3(BJ)": 12.8, "ωB97M-V in C-PCM": 22.7}, "energy_without_thermal_terms_by_ωB97M-V_kJ_per_mol": -46.3, "centre": "Si2", "centre's_charge": 1.89, "centre's_neighbours": [{"atoms": "Si2–N7", "group": "NH(Si), which leaves", "length_ang": 1.685, "bond_order": 0.83, "charge": -1.21, "hydrogen_bonds_accepted": 0}, {"atoms": "Si2–N1", "group": "NH₃", "length_ang": 1.802, "bond_order": 0.58, "charge": -0.83, "hydrogen_bonds_accepted": 0, "angle_from_the_leaving_atom": 110}, {"atoms": "Si2–O3", "group": "O(Si)", "length_ang": 1.613, "bond_order": 0.76, "charge": -1.0, "hydrogen_bonds_accepted": 0, "angle_from_the_leaving_atom": 113}, {"atoms": "Si2–O5", "group": "O(Si)", "length_ang": 1.608, "bond_order": 0.77, "charge": -1.0, "hydrogen_bonds_accepted": 0, "angle_from_the_leaving_atom": 112}]}, {"point": "saddle 1", "what": "Between the two ends of its descents, Si2–F9 forms.", "unstable_mode_per_cm": "71i", "that_mode_mostly_changes": ["Si2–F9"], "free_energy_at_25_C_kJ_per_mol": {"ωB97M-V": 23.7, "PBE0-D3(BJ)": 26.4, "r²SCAN-D4": 19.0, "LC-ωPBE-D3(BJ)": 24.7, "ωB97M-V in C-PCM": 30.6}, "energy_without_thermal_terms_by_ωB97M-V_kJ_per_mol": -46.9, "centre": "Si2", "centre's_charge": 1.87, "centre's_neighbours": [{"atoms": "Si2–N7", "group": "NH(Si), which leaves", "length_ang": 1.687, "bond_order": 0.83, "charge": -1.19, "hydrogen_bonds_accepted": 0}, {"atoms": "Si2–N1", "group": "NH₃", "length_ang": 1.821, "bond_order": 0.57, "charge": -0.8, "hydrogen_bonds_accepted": 0, "angle_from_the_leaving_atom": 115}, {"atoms": "Si2–O3", "group": "O(Si)", "length_ang": 1.617, "bond_order": 0.77, "charge": -1.0, "hydrogen_bonds_accepted": 0, "angle_from_the_leaving_atom": 121}, {"atoms": "Si2–O5", "group": "O(Si)", "length_ang": 1.638, "bond_order": 0.7, "charge": -1.02, "hydrogen_bonds_accepted": 0, "angle_from_the_leaving_atom": 104}, {"atoms": "Si2–F9", "group": "F", "length_ang": 2.548, "bond_order": 0.1, "charge": -0.68, "hydrogen_bonds_accepted": 2, "angle_from_the_leaving_atom": 77}]}, {"point": "intermediate 1", "what": "an adduct", "molecules": "Si₄H₁₃N₂O₂F + 3 H₂O", "free_energy_at_25_C_kJ_per_mol": {"ωB97M-V": -30.6, "PBE0-D3(BJ)": -21.9, "r²SCAN-D4": -30.8, "LC-ωPBE-D3(BJ)": -26.8, "ωB97M-V in C-PCM": -17.7}, "energy_without_thermal_terms_by_ωB97M-V_kJ_per_mol": -110.7, "centre": "Si2", "centre's_charge": 1.83, "centre's_neighbours": [{"atoms": "Si2–N7", "group": "NH(Si), which leaves", "length_ang": 1.718, "bond_order": 0.8, "charge": -1.18, "hydrogen_bonds_accepted": 0}, {"atoms": "Si2–N1", "group": "NH₃", "length_ang": 1.962, "bond_order": 0.44, "charge": -0.76, "hydrogen_bonds_accepted": 0, "angle_from_the_leaving_atom": 91}, {"atoms": "Si2–O3", "group": "O(Si)", "length_ang": 1.676, "bond_order": 0.66, "charge": -1.0, "hydrogen_bonds_accepted": 1, "angle_from_the_leaving_atom": 123}, {"atoms": "Si2–O5", "group": "O(Si)", "length_ang": 1.674, "bond_order": 0.66, "charge": -1.01, "hydrogen_bonds_accepted": 1, "angle_from_the_leaving_atom": 123}, {"atoms": "Si2–F9", "group": "F", "length_ang": 1.731, "bond_order": 0.47, "charge": -0.61, "hydrogen_bonds_accepted": 0, "angle_from_the_leaving_atom": 90}]}, {"point": "saddle 2", "what": "Between the two ends of its descents, Si2–O12 forms.", "unstable_mode_per_cm": "46i", "that_mode_mostly_changes": ["Si2–O12"], "free_energy_at_25_C_kJ_per_mol": {"ωB97M-V": 11.9, "PBE0-D3(BJ)": 24.7, "r²SCAN-D4": 11.3, "LC-ωPBE-D3(BJ)": 18.2, "ωB97M-V in C-PCM": 14.3}, "energy_without_thermal_terms_by_ωB97M-V_kJ_per_mol": -66.8, "centre": "Si2", "centre's_charge": 1.83, "centre's_neighbours": [{"atoms": "Si2–N7", "group": "NH(Si), which leaves", "length_ang": 1.739, "bond_order": 0.71, "charge": -1.2, "hydrogen_bonds_accepted": 0}, {"atoms": "Si2–N1", "group": "NH₃", "length_ang": 1.956, "bond_order": 0.45, "charge": -0.75, "hydrogen_bonds_accepted": 0, "angle_from_the_leaving_atom": 98}, {"atoms": "Si2–O3", "group": "O(Si)", "length_ang": 1.721, "bond_order": 0.6, "charge": -0.99, "hydrogen_bonds_accepted": 1, "angle_from_the_leaving_atom": 106}, {"atoms": "Si2–O5", "group": "O(Si)", "length_ang": 1.687, "bond_order": 0.61, "charge": -1.02, "hydrogen_bonds_accepted": 0, "angle_from_the_leaving_atom": 98}, {"atoms": "Si2–F9", "group": "F", "length_ang": 1.701, "bond_order": 0.51, "charge": -0.62, "hydrogen_bonds_accepted": 0, "angle_from_the_leaving_atom": 99}, {"atoms": "Si2–O12", "group": "OH₂", "length_ang": 2.53, "bond_order": 0.14, "charge": -0.76, "hydrogen_bonds_accepted": 0, "angle_from_the_leaving_atom": 172}]}, {"point": "intermediate 2", "what": "an adduct", "molecules": "Si₄H₁₅N₂O₃F + 2 H₂O", "free_energy_at_25_C_kJ_per_mol": {"ωB97M-V": 4.5, "PBE0-D3(BJ)": 15.6, "r²SCAN-D4": 2.0, "LC-ωPBE-D3(BJ)": 8.2, "ωB97M-V in C-PCM": 7.9}, "energy_without_thermal_terms_by_ωB97M-V_kJ_per_mol": -78.5, "centre": "Si2", "centre's_charge": 1.79, "centre's_neighbours": [{"atoms": "Si2–N7", "group": "NH(Si), which leaves", "length_ang": 1.765, "bond_order": 0.68, "charge": -1.19, "hydrogen_bonds_accepted": 0}, {"atoms": "Si2–N1", "group": "NH₃", "length_ang": 1.954, "bond_order": 0.44, "charge": -0.75, "hydrogen_bonds_accepted": 0, "angle_from_the_leaving_atom": 95}, {"atoms": "Si2–O3", "group": "O(Si)", "length_ang": 1.762, "bond_order": 0.55, "charge": -1.0, "hydrogen_bonds_accepted": 1, "angle_from_the_leaving_atom": 93}, {"atoms": "Si2–O5", "group": "O(Si)", "length_ang": 1.732, "bond_order": 0.57, "charge": -1.01, "hydrogen_bonds_accepted": 0, "angle_from_the_leaving_atom": 90}, {"atoms": "Si2–F9", "group": "F", "length_ang": 1.737, "bond_order": 0.47, "charge": -0.62, "hydrogen_bonds_accepted": 0, "angle_from_the_leaving_atom": 176}, {"atoms": "Si2–O12", "group": "OH₂", "length_ang": 1.958, "bond_order": 0.36, "charge": -0.68, "hydrogen_bonds_accepted": 0, "angle_from_the_leaving_atom": 92}]}, {"point": "saddle 3", "what": "Between the two ends of its descents, H27 moves from O10 to N7 and H30 moves from O12 to O10.", "unstable_mode_per_cm": "1226i", "that_mode_mostly_changes": ["N7–H27", "O10–H27"], "free_energy_at_25_C_kJ_per_mol": {"ωB97M-V": 26.0, "PBE0-D3(BJ)": 25.4, "r²SCAN-D4": 8.5, "LC-ωPBE-D3(BJ)": 19.6, "ωB97M-V in C-PCM": 34.4}, "energy_without_thermal_terms_by_ωB97M-V_kJ_per_mol": -42.5, "centre": "Si2", "centre's_charge": 1.8, "centre's_neighbours": [{"atoms": "Si2–N7", "group": "NH(Si), which leaves", "length_ang": 1.879, "bond_order": 0.55, "charge": -1.04, "hydrogen_bonds_accepted": 1}, {"atoms": "Si2–N1", "group": "NH₃", "length_ang": 1.96, "bond_order": 0.45, "charge": -0.74, "hydrogen_bonds_accepted": 0, "angle_from_the_leaving_atom": 174}, {"atoms": "Si2–O3", "group": "O(Si)", "length_ang": 1.712, "bond_order": 0.59, "charge": -1.02, "hydrogen_bonds_accepted": 0, "angle_from_the_leaving_atom": 95}, {"atoms": "Si2–O5", "group": "O(Si)", "length_ang": 1.733, "bond_order": 0.56, "charge": -1.01, "hydrogen_bonds_accepted": 1, "angle_from_the_leaving_atom": 92}, {"atoms": "Si2–F9", "group": "F", "length_ang": 1.714, "bond_order": 0.49, "charge": -0.62, "hydrogen_bonds_accepted": 0, "angle_from_the_leaving_atom": 91}, {"atoms": "Si2–O12", "group": "OH₂", "length_ang": 1.9, "bond_order": 0.42, "charge": -0.73, "hydrogen_bonds_accepted": 0, "angle_from_the_leaving_atom": 89}], "other_changing_bonds": [{"atoms": "N7–H27", "length_ang": 1.301, "bond_order": 0.42}, {"atoms": "O10–H27", "length_ang": 1.222, "bond_order": 0.42}, {"atoms": "O10–H30", "length_ang": 1.366, "bond_order": 0.3}, {"atoms": "O12–H30", "length_ang": 1.097, "bond_order": 0.54}]}, {"point": "intermediate 3", "what": "an adduct", "molecules": "Si₄H₁₅N₂O₃F + 2 H₂O", "free_energy_at_25_C_kJ_per_mol": {"ωB97M-V": -42.8, "PBE0-D3(BJ)": -33.5, "r²SCAN-D4": -44.8, "LC-ωPBE-D3(BJ)": -42.8, "ωB97M-V in C-PCM": -39.7}, "energy_without_thermal_terms_by_ωB97M-V_kJ_per_mol": -127.2, "centre": "Si2", "centre's_charge": 1.82, "centre's_neighbours": [{"atoms": "Si2–N7", "group": "NH₂(Si), which leaves", "length_ang": 1.968, "bond_order": 0.43, "charge": -0.93, "hydrogen_bonds_accepted": 0}, {"atoms": "Si2–N1", "group": "NH₃", "length_ang": 1.965, "bond_order": 0.44, "charge": -0.75, "hydrogen_bonds_accepted": 0, "angle_from_the_leaving_atom": 178}, {"atoms": "Si2–O3", "group": "O(Si)", "length_ang": 1.742, "bond_order": 0.56, "charge": -1.02, "hydrogen_bonds_accepted": 0, "angle_from_the_leaving_atom": 90}, {"atoms": "Si2–O5", "group": "O(Si)", "length_ang": 1.737, "bond_order": 0.56, "charge": -1.03, "hydrogen_bonds_accepted": 0, "angle_from_the_leaving_atom": 91}, {"atoms": "Si2–F9", "group": "F", "length_ang": 1.715, "bond_order": 0.49, "charge": -0.64, "hydrogen_bonds_accepted": 0, "angle_from_the_leaving_atom": 89}, {"atoms": "Si2–O12", "group": "OH", "length_ang": 1.748, "bond_order": 0.57, "charge": -0.89, "hydrogen_bonds_accepted": 1, "angle_from_the_leaving_atom": 91}]}, {"point": "saddle 4", "what": "Between the two ends of its descents, Si2–N7 breaks.", "unstable_mode_per_cm": "81i", "that_mode_mostly_changes": ["Si2–N7"], "free_energy_at_25_C_kJ_per_mol": {"ωB97M-V": -28.8, "PBE0-D3(BJ)": -16.3, "r²SCAN-D4": -29.6, "LC-ωPBE-D3(BJ)": -22.2, "ωB97M-V in C-PCM": -21.1}, "energy_without_thermal_terms_by_ωB97M-V_kJ_per_mol": -105.5, "centre": "Si2", "centre's_charge": 1.86, "centre's_neighbours": [{"atoms": "Si2–N7", "group": "NH₂(Si), which leaves", "length_ang": 2.707, "bond_order": 0.12, "charge": -0.98, "hydrogen_bonds_accepted": 0}, {"atoms": "Si2–N1", "group": "NH₃", "length_ang": 1.931, "bond_order": 0.46, "charge": -0.76, "hydrogen_bonds_accepted": 0, "angle_from_the_leaving_atom": 85}, {"atoms": "Si2–O3", "group": "O(Si)", "length_ang": 1.694, "bond_order": 0.63, "charge": -1.02, "hydrogen_bonds_accepted": 0, "angle_from_the_leaving_atom": 78}, {"atoms": "Si2–O5", "group": "O(Si)", "length_ang": 1.678, "bond_order": 0.64, "charge": -1.03, "hydrogen_bonds_accepted": 0, "angle_from_the_leaving_atom": 179}, {"atoms": "Si2–F9", "group": "F", "length_ang": 1.695, "bond_order": 0.52, "charge": -0.61, "hydrogen_bonds_accepted": 0, "angle_from_the_leaving_atom": 82}, {"atoms": "Si2–O12", "group": "OH", "length_ang": 1.707, "bond_order": 0.65, "charge": -0.87, "hydrogen_bonds_accepted": 1, "angle_from_the_leaving_atom": 78}], "other_imaginary_modes_counted_as_real_per_cm": ["14i"]}, {"point": "the products' complex", "molecules": "Si₃H₁₀NO₃F + SiH₅N + 2 H₂O", "free_energy_at_25_C_kJ_per_mol": {"ωB97M-V": -66.9, "PBE0-D3(BJ)": -60.3, "r²SCAN-D4": -72.5, "LC-ωPBE-D3(BJ)": -61.7, "ωB97M-V in C-PCM": -63.1}, "energy_without_thermal_terms_by_ωB97M-V_kJ_per_mol": -139.3, "centre": "Si2", "centre's_charge": 1.89, "centre's_neighbours": [{"atoms": "Si2–N7", "group": "NH₂(Si), which leaves", "length_ang": 3.882, "bond_order": 0, "charge": -1.0, "hydrogen_bonds_accepted": 1}, {"atoms": "Si2–N1", "group": "NH₃", "length_ang": 1.945, "bond_order": 0.44, "charge": -0.77, "hydrogen_bonds_accepted": 0}, {"atoms": "Si2–O3", "group": "O(Si)", "length_ang": 1.663, "bond_order": 0.67, "charge": -1.02, "hydrogen_bonds_accepted": 0}, {"atoms": "Si2–O5", "group": "O(Si)", "length_ang": 1.663, "bond_order": 0.68, "charge": -1.02, "hydrogen_bonds_accepted": 0}, {"atoms": "Si2–F9", "group": "F", "length_ang": 1.723, "bond_order": 0.49, "charge": -0.62, "hydrogen_bonds_accepted": 0}, {"atoms": "Si2–O12", "group": "OH", "length_ang": 1.659, "bond_order": 0.72, "charge": -0.9, "hydrogen_bonds_accepted": 1}], "imaginary_modes_counted_as_real_per_cm": ["8i"]}], "another_path": {"mechanism": "associative: the centre takes a new group, and the bond breaks afterwards", "points": ["the reactants' complex", {"point": "saddle 5", "what": "Between the two ends of its descents, Si2–O12 forms.", "unstable_mode_per_cm": "87i", "that_mode_mostly_changes": ["Si2–O12"], "free_energy_at_25_C_kJ_per_mol": {"ωB97M-V": 38.8, "PBE0-D3(BJ)": 40.4, "r²SCAN-D4": 34.5, "LC-ωPBE-D3(BJ)": 37.7, "ωB97M-V in C-PCM": 45.2}, "energy_without_thermal_terms_by_ωB97M-V_kJ_per_mol": -34.5, "centre": "Si2", "centre's_charge": 1.83, "centre's_neighbours": [{"atoms": "Si2–N7", "group": "NH(Si), which leaves", "length_ang": 1.692, "bond_order": 0.84, "charge": -1.18, "hydrogen_bonds_accepted": 0}, {"atoms": "Si2–N1", "group": "NH₃", "length_ang": 1.837, "bond_order": 0.56, "charge": -0.79, "hydrogen_bonds_accepted": 0, "angle_from_the_leaving_atom": 118}, {"atoms": "Si2–O3", "group": "O(Si)", "length_ang": 1.627, "bond_order": 0.74, "charge": -1.0, "hydrogen_bonds_accepted": 0, "angle_from_the_leaving_atom": 125}, {"atoms": "Si2–O5", "group": "O(Si)", "length_ang": 1.669, "bond_order": 0.65, "charge": -1.02, "hydrogen_bonds_accepted": 0, "angle_from_the_leaving_atom": 99}, {"atoms": "Si2–O12", "group": "OH₂", "length_ang": 2.268, "bond_order": 0.22, "charge": -0.75, "hydrogen_bonds_accepted": 0, "angle_from_the_leaving_atom": 82}]}, {"point": "intermediate 4", "what": "an adduct", "molecules": "Si₄H₁₅N₂O₃⁺ + F⁻ + 2 H₂O", "free_energy_at_25_C_kJ_per_mol": {"ωB97M-V": 32.1, "PBE0-D3(BJ)": 28.8, "r²SCAN-D4": 21.6, "LC-ωPBE-D3(BJ)": 26.0, "ωB97M-V in C-PCM": 34.6}, "energy_without_thermal_terms_by_ωB97M-V_kJ_per_mol": -45.4, "centre": "Si2", "centre's_charge": 1.82, "centre's_neighbours": [{"atoms": "Si2–N7", "group": "NH(Si), which leaves", "length_ang": 1.716, "bond_order": 0.8, "charge": -1.18, "hydrogen_bonds_accepted": 0}, {"atoms": "Si2–N1", "group": "NH₃", "length_ang": 1.967, "bond_order": 0.44, "charge": -0.76, "hydrogen_bonds_accepted": 0, "angle_from_the_leaving_atom": 91}, {"atoms": "Si2–O3", "group": "O(Si)", "length_ang": 1.647, "bond_order": 0.69, "charge": -1.01, "hydrogen_bonds_accepted": 0, "angle_from_the_leaving_atom": 122}, {"atoms": "Si2–O5", "group": "O(Si)", "length_ang": 1.65, "bond_order": 0.68, "charge": -1.02, "hydrogen_bonds_accepted": 0, "angle_from_the_leaving_atom": 123}, {"atoms": "Si2–O12", "group": "OH₂", "length_ang": 1.858, "bond_order": 0.43, "charge": -0.71, "hydrogen_bonds_accepted": 0, "angle_from_the_leaving_atom": 89}]}, {"point": "saddle 6", "what": "Between the two ends of its descents, H26 moves from O12 to O10 and H31 moves from O10 to F9.", "unstable_mode_per_cm": "707i", "that_mode_mostly_changes": ["O12–H26", "O10–H26"], "free_energy_at_25_C_kJ_per_mol": {"ωB97M-V": 26.8, "PBE0-D3(BJ)": 20.8, "r²SCAN-D4": 10.9, "LC-ωPBE-D3(BJ)": 19.5, "ωB97M-V in C-PCM": 29.4}, "energy_without_thermal_terms_by_ωB97M-V_kJ_per_mol": -39.7, "note": "By ωB97M-V, with the thermal terms, it lies under a neighbouring minimum, and so is no barrier from that side.", "centre": "Si2", "centre's_charge": 1.81, "centre's_neighbours": [{"atoms": "Si2–N7", "group": "NH(Si), which leaves", "length_ang": 1.723, "bond_order": 0.79, "charge": -1.18, "hydrogen_bonds_accepted": 0}, {"atoms": "Si2–N1", "group": "NH₃", "length_ang": 2.0, "bond_order": 0.41, "charge": -0.76, "hydrogen_bonds_accepted": 0, "angle_from_the_leaving_atom": 89}, {"atoms": "Si2–O3", "group": "O(Si)", "length_ang": 1.658, "bond_order": 0.68, "charge": -1.01, "hydrogen_bonds_accepted": 0, "angle_from_the_leaving_atom": 122}, {"atoms": "Si2–O5", "group": "O(Si)", "length_ang": 1.661, "bond_order": 0.67, "charge": -1.02, "hydrogen_bonds_accepted": 0, "angle_from_the_leaving_atom": 123}, {"atoms": "Si2–O12", "group": "OH", "length_ang": 1.79, "bond_order": 0.5, "charge": -0.79, "hydrogen_bonds_accepted": 1, "angle_from_the_leaving_atom": 90}], "other_changing_bonds": [{"atoms": "F9–H31", "length_ang": 1.311, "bond_order": 0.28}, {"atoms": "O10–H26", "length_ang": 1.191, "bond_order": 0.44}, {"atoms": "O10–H31", "length_ang": 1.084, "bond_order": 0.56}, {"atoms": "O12–H26", "length_ang": 1.224, "bond_order": 0.4}]}, {"point": "intermediate 5", "what": "an adduct", "molecules": "Si₄H₁₄N₂O₃ + HF + 2 H₂O", "free_energy_at_25_C_kJ_per_mol": {"ωB97M-V": 2.2, "PBE0-D3(BJ)": 2.8, "r²SCAN-D4": -3.6, "LC-ωPBE-D3(BJ)": 1.1, "ωB97M-V in C-PCM": 8.9}, "energy_without_thermal_terms_by_ωB97M-V_kJ_per_mol": -76.8, "centre": "Si2", "centre's_charge": 1.8, "centre's_neighbours": [{"atoms": "Si2–N7", "group": "NH(Si), which leaves", "length_ang": 1.756, "bond_order": 0.71, "charge": -1.16, "hydrogen_bonds_accepted": 1}, {"atoms": "Si2–N1", "group": "NH₃", "length_ang": 2.032, "bond_order": 0.4, "charge": -0.76, "hydrogen_bonds_accepted": 0, "angle_from_the_leaving_atom": 88}, {"atoms": "Si2–O3", "group": "O(Si)", "length_ang": 1.673, "bond_order": 0.67, "charge": -1.02, "hydrogen_bonds_accepted": 0, "angle_from_the_leaving_atom": 120}, {"atoms": "Si2–O5", "group": "O(Si)", "length_ang": 1.735, "bond_order": 0.55, "charge": -1.02, "hydrogen_bonds_accepted": 0, "angle_from_the_leaving_atom": 91}, {"atoms": "Si2–O12", "group": "OH", "length_ang": 1.66, "bond_order": 0.74, "charge": -0.92, "hydrogen_bonds_accepted": 0, "angle_from_the_leaving_atom": 122}]}, {"point": "saddle 7", "what": "Between the two ends of its descents, H21 moves from O10 to N7 and H27 moves from F9 to O10.", "unstable_mode_per_cm": "986i", "that_mode_mostly_changes": ["N7–H21", "O10–H21"], "free_energy_at_25_C_kJ_per_mol": {"ωB97M-V": 26.5, "PBE0-D3(BJ)": 18.8, "r²SCAN-D4": 9.2, "LC-ωPBE-D3(BJ)": 19.0, "ωB97M-V in C-PCM": 33.5}, "energy_without_thermal_terms_by_ωB97M-V_kJ_per_mol": -50.6, "centre": "Si2", "centre's_charge": 1.81, "centre's_neighbours": [{"atoms": "Si2–N7", "group": "NH(Si), which leaves", "length_ang": 1.808, "bond_order": 0.61, "charge": -1.07, "hydrogen_bonds_accepted": 1}, {"atoms": "Si2–N1", "group": "NH₃", "length_ang": 2.009, "bond_order": 0.42, "charge": -0.77, "hydrogen_bonds_accepted": 0, "angle_from_the_leaving_atom": 87}, {"atoms": "Si2–O3", "group": "O(Si)", "length_ang": 1.664, "bond_order": 0.69, "charge": -1.02, "hydrogen_bonds_accepted": 0, "angle_from_the_leaving_atom": 118}, {"atoms": "Si2–O5", "group": "O(Si)", "length_ang": 1.728, "bond_order": 0.56, "charge": -1.02, "hydrogen_bonds_accepted": 0, "angle_from_the_leaving_atom": 90}, {"atoms": "Si2–O12", "group": "OH", "length_ang": 1.653, "bond_order": 0.76, "charge": -0.91, "hydrogen_bonds_accepted": 0, "angle_from_the_leaving_atom": 119}], "other_changing_bonds": [{"atoms": "N7–H21", "length_ang": 1.329, "bond_order": 0.39}, {"atoms": "F9–H27", "length_ang": 1.342, "bond_order": 0.25}, {"atoms": "O10–H21", "length_ang": 1.197, "bond_order": 0.44}, {"atoms": "O10–H27", "length_ang": 1.069, "bond_order": 0.58}]}, {"point": "intermediate 6", "what": "an adduct", "molecules": "Si₄H₁₅N₂O₃⁺ + F⁻ + 2 H₂O", "free_energy_at_25_C_kJ_per_mol": {"ωB97M-V": -8.7, "PBE0-D3(BJ)": -9.2, "r²SCAN-D4": -16.1, "LC-ωPBE-D3(BJ)": -14.8, "ωB97M-V in C-PCM": -2.4}, "energy_without_thermal_terms_by_ωB97M-V_kJ_per_mol": -88.4, "centre": "Si2", "centre's_charge": 1.84, "centre's_neighbours": [{"atoms": "Si2–N7", "group": "NH₂(Si), which leaves", "length_ang": 1.966, "bond_order": 0.45, "charge": -0.94, "hydrogen_bonds_accepted": 0}, {"atoms": "Si2–N1", "group": "NH₃", "length_ang": 1.957, "bond_order": 0.44, "charge": -0.76, "hydrogen_bonds_accepted": 0, "angle_from_the_leaving_atom": 178}, {"atoms": "Si2–O3", "group": "O(Si)", "length_ang": 1.643, "bond_order": 0.69, "charge": -1.02, "hydrogen_bonds_accepted": 0, "angle_from_the_leaving_atom": 91}, {"atoms": "Si2–O5", "group": "O(Si)", "length_ang": 1.652, "bond_order": 0.67, "charge": -1.02, "hydrogen_bonds_accepted": 0, "angle_from_the_leaving_atom": 89}, {"atoms": "Si2–O12", "group": "OH", "length_ang": 1.635, "bond_order": 0.79, "charge": -0.94, "hydrogen_bonds_accepted": 0, "angle_from_the_leaving_atom": 94}]}, {"point": "saddle 8", "what": "Between the two ends of its descents, Si2–F9 forms.", "unstable_mode_per_cm": "122i", "that_mode_mostly_changes": ["Si2–F9"], "free_energy_at_25_C_kJ_per_mol": {"ωB97M-V": 14.8, "PBE0-D3(BJ)": 22.0, "r²SCAN-D4": 11.5, "LC-ωPBE-D3(BJ)": 13.7, "ωB97M-V in C-PCM": 24.7}, "energy_without_thermal_terms_by_ωB97M-V_kJ_per_mol": -70.2, "centre": "Si2", "centre's_charge": 1.83, "centre's_neighbours": [{"atoms": "Si2–N7", "group": "NH₂(Si), which leaves", "length_ang": 1.975, "bond_order": 0.44, "charge": -0.93, "hydrogen_bonds_accepted": 0}, {"atoms": "Si2–N1", "group": "NH₃", "length_ang": 1.947, "bond_order": 0.46, "charge": -0.75, "hydrogen_bonds_accepted": 0, "angle_from_the_leaving_atom": 173}, {"atoms": "Si2–O3", "group": "O(Si)", "length_ang": 1.652, "bond_order": 0.67, "charge": -1.02, "hydrogen_bonds_accepted": 0, "angle_from_the_leaving_atom": 93}, {"atoms": "Si2–O5", "group": "O(Si)", "length_ang": 1.67, "bond_order": 0.66, "charge": -1.01, "hydrogen_bonds_accepted": 0, "angle_from_the_leaving_atom": 88}, {"atoms": "Si2–F9", "group": "F", "length_ang": 2.51, "bond_order": 0.12, "charge": -0.67, "hydrogen_bonds_accepted": 2, "angle_from_the_leaving_atom": 88}, {"atoms": "Si2–O12", "group": "OH", "length_ang": 1.679, "bond_order": 0.69, "charge": -0.93, "hydrogen_bonds_accepted": 0, "angle_from_the_leaving_atom": 89}]}, "intermediate 3", "saddle 4", "the products' complex"]}, "a_third_path": {"mechanism": "associative: the centre takes a new group, and the bond breaks afterwards", "points": ["the reactants' complex", {"point": "saddle 9", "what": "Between the two ends of its descents, Si2–O12 forms and H31 moves from O12 to F9.", "unstable_mode_per_cm": "107i", "that_mode_mostly_changes": ["Si2–O12"], "free_energy_at_25_C_kJ_per_mol": {"ωB97M-V": 45.3, "PBE0-D3(BJ)": 44.7, "r²SCAN-D4": 40.7, "LC-ωPBE-D3(BJ)": 42.8, "ωB97M-V in C-PCM": 46.8}, "energy_without_thermal_terms_by_ωB97M-V_kJ_per_mol": -25.2, "centre": "Si2", "centre's_charge": 1.83, "centre's_neighbours": [{"atoms": "Si2–N7", "group": "NH(Si), which leaves", "length_ang": 1.692, "bond_order": 0.85, "charge": -1.18, "hydrogen_bonds_accepted": 0}, {"atoms": "Si2–N1", "group": "NH₃", "length_ang": 1.834, "bond_order": 0.56, "charge": -0.79, "hydrogen_bonds_accepted": 0, "angle_from_the_leaving_atom": 119}, {"atoms": "Si2–O3", "group": "O(Si)", "length_ang": 1.629, "bond_order": 0.73, "charge": -1.0, "hydrogen_bonds_accepted": 0, "angle_from_the_leaving_atom": 125}, {"atoms": "Si2–O5", "group": "O(Si)", "length_ang": 1.672, "bond_order": 0.64, "charge": -1.02, "hydrogen_bonds_accepted": 0, "angle_from_the_leaving_atom": 98}, {"atoms": "Si2–O12", "group": "OH₂", "length_ang": 2.266, "bond_order": 0.23, "charge": -0.76, "hydrogen_bonds_accepted": 0, "angle_from_the_leaving_atom": 83}], "other_changing_bonds": [{"atoms": "F9–H31", "length_ang": 1.466, "bond_order": 0.18}, {"atoms": "O12–H31", "length_ang": 1.022, "bond_order": 0.66}]}, "intermediate 5", "saddle 7", "intermediate 6", "saddle 8", "intermediate 3", "saddle 4", "the products' complex"]}, "net_reaction": {"about": "That bond's reaction with the neutral reagent, between separate molecules in the continuum with no explicit water, each at 1 mol/L but for water, which is pure. Against eight measured equilibria, ωB97M-V's net reactions are 28 kJ/mol (109%) too favourable for the four in which HF replaces a borate's OH, and 6 (47%) off on average for the rest. Against the NBS tables (Wagman et al., J. Phys. Chem. Ref. Data 11, Suppl. 2, 1982), ωB97M-V in SMD hydrates a lone HF 14 kJ/mol (43%) too weakly, and a water 4 kJ/mol (16%) too strongly, which by itself makes the side with HF too high.", "smiles": "F + N[Si](N[SiH3])(O[SiH3])O[SiH3] >> N[SiH3] + N[Si](F)(O[SiH3])O[SiH3]", "free_energy_at_25_C_kJ_per_mol": {"ωB97M-V": -71.6, "PBE0-D3(BJ)": -66.9, "r²SCAN-D4": -76.5, "LC-ωPBE-D3(BJ)": -64.8, "CCSD(T)": -72.2, "ωB97M-V in C-PCM": -73.5}, "energy_without_thermal_terms_by_ωB97M-V_kJ_per_mol": -61.8}, "other_saddles_or_held_points": {"about": "These are the structures' own B3LYP-D4 energies, with no thermal terms, above the reactants' complex. None is on the paths above.", "list": [{"between": ["the products' complex", "an adduct"], "is_a_saddle": true, "energy_kJ_per_mol": 9.5, "changing_bonds_ang": ["Si–N 2.49"]}, {"between": ["an adduct", "an adduct"], "is_a_saddle": true, "energy_kJ_per_mol": 34.7, "changing_bonds_ang": ["N–H 1.39", "O–H 1.16"]}, {"between": ["intermediate 1", "an adduct"], "is_a_saddle": true, "energy_kJ_per_mol": 36.4, "changing_bonds_ang": ["N–H 1.56", "O–H 1.20", "O–H 1.22", "O–H 1.06"]}, {"between": ["intermediate 3", "intermediate 1"], "is_a_saddle": true, "energy_kJ_per_mol": 41.4, "changing_bonds_ang": ["Si–O 1.94", "N–H 1.32", "O–H 1.32", "O–H 1.20", "O–H 1.12"]}]}, "starts_in_the_search": 9074, "series": ["Si–NHSiH₃, with NH₂ or OSiH₃ on the centre, in which what changes is the number of OSiH₃ groups on the centre", "Si(OSiH₃)₂(NH₂)–NHSiH₃ with each etchant"], "structures_ang": {"the separate cluster": ["N -2.306 1.366 0.286", "Si -0.895 0.457 0.051", "N -1.250 -1.200 -0.150", "Si -0.404 -2.537 0.558", "O 0.185 0.458 1.293", "Si 1.678 0.960 1.764", "O -0.136 1.143 -1.232", "Si 0.898 0.785 -2.461", "H -2.970 1.105 1.011", "H -2.308 2.371 0.128", "H -2.029 -1.437 -0.765", "H -0.885 -3.776 -0.101", "H -0.645 -2.656 2.021", "H 1.062 -2.414 0.361", "H 2.256 -0.073 2.655", "H 2.553 1.147 0.580", "H 1.569 2.243 2.499", "H 1.756 1.967 -2.706", "H 1.743 -0.380 -2.103", "H 0.127 0.470 -3.688"], "the reactants' complex": ["N -0.645 0.990 -1.352", "Si -0.757 0.425 0.356", "O -0.671 1.797 1.201", "Si -0.245 2.588 2.588", "O -2.196 -0.287 0.453", "Si -3.350 -1.199 1.204", "N 0.510 -0.634 0.686", "Si 0.603 -2.366 0.686", "F 1.849 1.667 -1.750", "O 2.238 -0.735 -2.692", "O 2.913 1.129 0.564", "O -0.405 -1.430 -2.802", "H -0.758 0.183 -2.005", "H -1.335 1.708 -1.601", "H -1.119 3.774 2.717", "H 1.173 3.007 2.488", "H -0.424 1.689 3.752", "H -3.814 -2.234 0.254", "H -4.473 -0.312 1.584", "H -2.775 -1.834 2.412", "H 1.417 -0.147 0.790", "H -0.747 -2.902 0.395", "H 1.561 -2.851 -0.339", "H 1.055 -2.874 2.006", "H 0.335 1.374 -1.546", "H 0.572 -1.265 -2.830", "H 2.667 -1.243 -1.987", "H 2.545 1.410 -0.318", "H 2.811 1.901 1.140", "H -0.676 -1.520 -3.728", "H 2.143 0.189 -2.327"], "saddle 1": ["N -0.160 -0.645 -1.466", "Si -0.674 0.253 0.033", "O -0.683 1.839 -0.283", "Si 0.277 3.182 -0.149", "O -2.242 -0.214 0.109", "Si -3.782 0.357 0.240", "N -0.015 -0.336 1.471", "Si -0.809 -1.342 2.642", "F 1.806 0.795 -0.187", "O 3.146 -1.347 0.335", "O 2.060 0.787 -2.738", "O 1.215 -2.970 -0.683", "H 0.299 -1.558 -1.213", "H 0.524 -0.129 -2.053", "H -0.664 4.329 -0.156", "H 1.024 3.194 1.127", "H 1.182 3.319 -1.310", "H -4.645 -0.771 0.655", "H -3.842 1.438 1.252", "H -4.237 0.882 -1.070", "H 0.975 -0.144 1.616", "H 0.151 -1.563 3.750", "H -2.035 -0.697 3.175", "H -1.204 -2.657 2.075", "H -0.967 -0.872 -2.059", "H 3.964 -1.338 -0.183", "H 2.684 -0.484 0.126", "H 2.087 0.910 -1.747", "H 1.828 1.657 -3.094", "H 1.969 -2.468 -0.275", "H 0.770 -3.406 0.059"], "intermediate 1": ["N -1.721 -0.086 0.070", "Si 0.096 -0.733 -0.290", "O 0.628 0.155 1.028", "Si 2.179 0.553 1.470", "O 0.040 0.137 -1.719", "Si 0.915 0.005 -3.119", "N -0.439 -2.361 -0.162", "Si 0.536 -3.785 -0.320", "F 1.701 -1.283 -0.629", "O -1.907 3.187 1.115", "O -1.164 1.242 2.915", "O -0.229 2.998 -1.103", "H -2.376 -0.390 -0.657", "H -1.770 0.938 0.094", "H 2.930 -0.634 1.937", "H 2.899 1.206 0.353", "H 2.043 1.511 2.593", "H 0.214 0.825 -4.134", "H 0.967 -1.405 -3.573", "H 2.291 0.526 -2.943", "H -1.421 -2.542 0.040", "H 1.149 -3.930 -1.664", "H 1.624 -3.861 0.688", "H -0.372 -4.943 -0.103", "H -2.099 -0.415 0.964", "H -2.856 3.082 0.953", "H -1.687 2.526 1.816", "H -0.494 0.810 2.343", "H -0.669 1.573 3.680", "H -0.831 3.045 -0.327", "H -0.178 2.049 -1.318"], "saddle 2": ["N -0.647 1.043 2.273", "Si -0.672 -0.204 0.766", "O -0.837 -0.680 -0.879", "Si -2.182 -0.972 -1.775", "O 0.982 0.066 0.578", "Si 2.324 0.976 0.559", "N -0.585 -1.678 1.685", "Si 0.857 -2.526 2.070", "F -2.353 0.045 0.843", "O 0.252 2.007 -2.792", "O 1.377 -0.480 -2.460", "O -0.844 2.094 -0.277", "H 0.147 0.867 2.894", "H -0.586 2.017 1.965", "H -2.985 0.254 -2.011", "H -3.052 -2.006 -1.160", "H -1.714 -1.479 -3.091", "H 3.507 0.084 0.465", "H 2.435 1.774 1.812", "H 2.345 1.920 -0.585", "H -1.463 -2.121 1.947", "H 1.632 -2.970 0.878", "H 0.482 -3.742 2.841", "H 1.795 -1.728 2.906", "H -1.495 0.959 2.841", "H 0.742 1.149 -2.773", "H 0.935 2.686 -2.901", "H 0.644 -0.650 -1.818", "H 1.205 -1.076 -3.203", "H -0.460 2.079 -1.189", "H -1.784 2.291 -0.408"], "intermediate 2": ["N 0.789 -2.248 0.230", "Si 0.396 -0.389 -0.224", "O 0.680 0.077 1.451", "Si 2.105 0.380 2.208", "O 0.192 -0.831 -1.886", "Si 1.113 -0.795 -3.223", "N -1.348 -0.525 0.018", "Si -2.483 -0.879 -1.212", "F 2.090 -0.145 -0.519", "O -1.449 2.943 0.660", "O -1.388 1.257 2.788", "O 0.249 1.500 -0.721", "H 0.314 -2.884 -0.417", "H 0.465 -2.484 1.172", "H 3.030 -0.780 2.156", "H 2.801 1.577 1.670", "H 1.781 0.647 3.634", "H 1.666 0.558 -3.504", "H 0.264 -1.190 -4.379", "H 2.254 -1.749 -3.151", "H -1.726 -0.373 0.948", "H -2.530 0.104 -2.330", "H -2.344 -2.226 -1.834", "H -3.835 -0.853 -0.576", "H 1.787 -2.473 0.190", "H -2.332 2.938 0.260", "H -1.534 2.413 1.494", "H -0.619 0.786 2.377", "H -1.055 1.613 3.625", "H -0.420 2.048 -0.198", "H 1.090 1.983 -0.705"], "saddle 3": ["N -0.707 -2.098 0.598", "Si 0.192 -0.462 0.001", "O -0.497 -0.631 -1.557", "Si -0.343 -1.534 -2.900", "O -1.147 0.449 0.617", "Si -2.397 1.118 -0.212", "N 1.167 1.092 -0.405", "Si 2.755 0.983 -1.161", "F 1.545 -1.450 -0.363", "O 1.434 1.970 1.923", "O -1.737 0.232 3.336", "O 0.886 -0.396 1.768", "H -0.789 -2.145 1.618", "H -0.219 -2.948 0.300", "H -1.506 -1.261 -3.784", "H -0.330 -2.988 -2.580", "H 0.898 -1.219 -3.655", "H -1.926 2.029 -1.286", "H -3.300 0.098 -0.802", "H -3.179 1.915 0.768", "H 0.570 1.720 -0.951", "H 2.761 0.187 -2.408", "H 3.712 0.413 -0.187", "H 3.182 2.366 -1.494", "H -1.658 -2.155 0.224", "H 0.663 2.494 2.188", "H 1.308 1.698 0.738", "H -1.498 0.307 2.385", "H -2.668 0.494 3.375", "H 1.128 0.643 2.024", "H 1.696 -0.919 1.881"], "intermediate 3": ["N -0.037 -2.466 0.652", "Si -0.040 -0.566 0.152", "O -0.980 -0.204 1.573", "Si -0.624 0.067 3.137", "O -1.484 -0.782 -0.788", "Si -3.054 -0.893 -0.350", "N 0.020 1.348 -0.305", "Si -0.799 1.875 -1.813", "F 1.408 -0.362 1.047", "O 3.371 -0.016 -1.797", "O 2.780 2.365 -0.605", "O 0.957 -0.949 -1.232", "H -0.121 -3.070 -0.170", "H 0.834 -2.728 1.122", "H 0.187 1.300 3.328", "H -1.901 0.243 3.878", "H 0.111 -1.069 3.757", "H -3.289 -2.010 0.604", "H -3.594 0.355 0.247", "H -3.836 -1.176 -1.582", "H -0.383 1.861 0.488", "H -0.418 0.986 -2.924", "H -2.256 1.899 -1.584", "H -0.328 3.252 -2.098", "H -0.802 -2.714 1.285", "H 4.019 -0.570 -1.337", "H 3.108 1.522 -1.008", "H 1.012 1.655 -0.337", "H 3.225 2.422 0.253", "H 2.479 -0.413 -1.577", "H 0.435 -1.164 -2.016"], "saddle 4": ["N -1.486 -0.184 0.912", "Si -0.504 0.612 -0.548", "O -0.671 -0.875 -1.343", "Si -0.018 -1.594 -2.661", "O -1.826 1.463 -1.135", "Si -3.052 1.136 -2.169", "N 1.613 -0.765 0.426", "Si 3.123 -0.025 -0.028", "F 0.655 1.142 -1.665", "O -0.048 -1.420 3.260", "O 0.785 1.194 3.220", "O 0.103 1.687 0.630", "H -2.212 -0.812 0.558", "H -0.923 -0.733 1.581", "H 1.399 -1.971 -2.428", "H -0.086 -0.734 -3.869", "H -0.797 -2.831 -2.920", "H -3.903 2.347 -2.268", "H -3.883 0.006 -1.677", "H -2.549 0.792 -3.524", "H 1.500 -1.730 0.113", "H 3.339 -0.243 -1.476", "H 4.299 -0.579 0.700", "H 3.058 1.424 0.275", "H -1.956 0.537 1.468", "H 1.421 -0.746 1.428", "H 0.261 -0.489 3.384", "H 1.749 1.272 3.274", "H -0.741 -1.547 3.925", "H 0.563 1.390 2.275", "H 0.788 2.276 0.282"], "the products' complex": ["N 1.537 1.345 -1.639", "Si -0.011 0.336 -1.033", "O 0.940 -1.026 -1.112", "Si 0.704 -2.621 -0.780", "O -0.803 0.833 -2.409", "Si -2.293 0.525 -3.042", "N -1.898 0.926 2.308", "Si -1.794 -0.725 2.872", "F -1.375 -0.575 -0.504", "O 2.004 0.817 2.144", "O 3.855 0.626 0.117", "O -0.016 1.285 0.328", "H 1.800 1.080 -2.592", "H 1.362 2.353 -1.652", "H -0.350 -3.205 -1.646", "H 0.341 -2.832 0.642", "H 1.987 -3.312 -1.055", "H -2.375 1.265 -4.325", "H -3.374 1.002 -2.144", "H -2.479 -0.922 -3.310", "H -2.818 1.209 1.965", "H -2.642 -1.562 1.995", "H -2.248 -0.891 4.279", "H -0.380 -1.164 2.798", "H 2.367 1.178 -1.046", "H 3.263 0.612 0.908", "H -0.761 1.128 0.982", "H -1.578 1.639 2.968", "H 4.013 -0.307 -0.090", "H 1.268 1.005 1.513", "H 1.756 -0.023 2.561"], "saddle 5": ["N -1.658 -1.067 0.567", "Si -0.340 -0.390 -0.518", "O -0.976 0.173 -1.907", "Si -1.111 1.500 -2.875", "O 0.242 -1.877 -1.002", "Si 0.449 -2.711 -2.403", "N 1.065 0.208 0.211", "Si 2.557 -0.673 0.333", "F -0.828 1.970 2.765", "O -0.952 -0.565 3.215", "O 1.574 2.735 2.072", "O -1.218 1.530 0.312", "H -1.789 -2.074 0.413", "H -2.571 -0.617 0.433", "H 0.079 2.370 -2.720", "H -2.335 2.258 -2.525", "H -1.207 1.021 -4.272", "H -0.860 -3.154 -2.944", "H 1.282 -3.899 -2.100", "H 1.133 -1.875 -3.420", "H 1.076 1.129 0.652", "H 3.520 0.228 1.016", "H 3.114 -1.041 -0.992", "H 2.426 -1.916 1.134", "H -1.408 -0.938 1.586", "H -0.058 -0.888 3.404", "H -0.860 0.428 3.120", "H 0.685 2.453 2.416", "H 2.217 2.247 2.608", "H -2.152 1.707 0.123", "H -1.096 1.729 1.300"], "intermediate 4": ["N -1.347 -0.410 2.665", "Si -0.553 -0.305 0.869", "O 0.932 -0.466 1.563", "Si 2.419 0.188 1.781", "O -1.113 1.242 0.738", "Si -2.205 2.230 0.017", "N -1.461 -1.664 0.347", "Si -1.719 -2.251 -1.266", "F 3.063 0.891 -2.593", "O 2.393 -1.276 -1.502", "O 0.945 2.039 -1.870", "O 0.175 -0.179 -0.836", "H -0.983 0.344 3.257", "H -1.132 -1.287 3.150", "H 2.447 0.923 3.071", "H 3.418 -0.904 1.822", "H 2.748 1.130 0.685", "H -1.666 3.610 0.032", "H -2.451 1.803 -1.382", "H -3.486 2.195 0.765", "H -2.010 -2.158 1.050", "H -2.276 -1.219 -2.175", "H -0.492 -2.801 -1.894", "H -2.710 -3.352 -1.149", "H -2.367 -0.311 2.662", "H 1.010 -0.728 -1.062", "H 2.300 -1.957 -2.184", "H 1.836 1.651 -2.177", "H 1.165 2.707 -1.204", "H 0.393 0.754 -1.196", "H 2.726 -0.441 -1.981"], "saddle 6": ["N -1.406 -0.264 2.685", "Si -0.545 -0.238 0.880", "O 0.905 -0.269 1.683", "Si 2.404 0.385 1.757", "O -1.191 1.279 0.681", "Si -2.290 2.155 -0.156", "N -1.390 -1.685 0.479", "Si -1.522 -2.422 -1.084", "F 3.056 0.650 -2.642", "O 2.290 -1.229 -1.375", "O 0.899 2.001 -2.060", "O 0.194 -0.222 -0.751", "H -1.095 0.544 3.233", "H -1.166 -1.096 3.234", "H 2.522 1.190 2.999", "H 3.411 -0.702 1.794", "H 2.667 1.264 0.593", "H -1.811 3.556 -0.243", "H -2.472 1.609 -1.524", "H -3.599 2.133 0.544", "H -1.939 -2.147 1.202", "H -2.098 -1.521 -2.114", "H -0.238 -2.952 -1.608", "H -2.449 -3.574 -0.919", "H -2.428 -0.214 2.645", "H 1.230 -0.809 -1.032", "H 2.144 -1.990 -1.958", "H 1.767 1.576 -2.310", "H 1.133 2.740 -1.478", "H 0.333 0.668 -1.177", "H 2.684 -0.418 -1.978"], "intermediate 5": ["N 1.705 -0.911 0.946", "Si 0.116 -0.514 -0.257", "O 0.553 -1.921 -1.050", "Si -0.092 -2.659 -2.373", "O -1.193 -0.166 -1.341", "Si -2.797 0.083 -1.201", "N 0.904 0.999 -0.674", "Si 0.432 1.928 -2.074", "F 1.519 1.384 3.299", "O 0.336 2.593 1.582", "O -0.071 -0.850 3.683", "O -0.890 -0.638 1.058", "H 2.573 -0.977 0.407", "H 1.593 -1.813 1.417", "H 0.025 -1.818 -3.589", "H -1.513 -3.030 -2.169", "H 0.691 -3.903 -2.584", "H -3.329 0.411 -2.549", "H -3.509 -1.124 -0.704", "H -3.113 1.216 -0.292", "H 0.453 2.056 0.748", "H -0.871 2.607 -1.882", "H 1.469 2.985 -2.224", "H 0.396 1.161 -3.343", "H 1.860 -0.212 1.681", "H -0.619 2.597 1.761", "H 1.003 1.912 2.583", "H 0.546 -0.090 3.705", "H 0.471 -1.619 3.915", "H -0.542 -0.785 1.966", "H 1.894 1.099 -0.445"], "saddle 7": ["N 1.716 -0.938 0.930", "Si 0.112 -0.550 -0.216", "O 0.600 -1.861 -1.117", "Si -0.017 -2.556 -2.480", "O -1.212 -0.166 -1.258", "Si -2.832 -0.022 -1.106", "N 0.872 1.052 -0.569", "Si 0.302 1.975 -1.982", "F 1.756 1.006 3.107", "O 0.632 2.434 1.528", "O 0.018 -0.845 3.701", "O -0.866 -0.710 1.107", "H 2.579 -0.972 0.378", "H 1.627 -1.861 1.363", "H 0.062 -1.641 -3.643", "H -1.422 -2.991 -2.288", "H 0.817 -3.751 -2.754", "H -3.382 0.318 -2.444", "H -3.462 -1.288 -0.650", "H -3.209 1.059 -0.159", "H 0.693 1.796 0.517", "H -1.014 2.581 -1.699", "H 1.295 3.069 -2.142", "H 0.287 1.177 -3.224", "H 1.868 -0.262 1.698", "H -0.302 2.517 1.782", "H 1.116 1.840 2.274", "H 0.671 -0.099 3.614", "H -0.686 -0.506 4.273", "H -0.518 -0.827 2.024", "H 1.898 1.022 -0.567"], "intermediate 6": ["N -1.414 -2.203 1.331", "Si -0.485 -0.741 0.421", "O -0.113 -1.790 -0.788", "Si 0.812 -2.396 -1.992", "O -1.920 0.063 0.271", "Si -3.095 0.999 0.926", "N 0.392 0.741 -0.530", "Si -0.413 1.339 -2.022", "F 2.515 0.891 1.963", "O 0.929 2.874 1.439", "O 3.284 0.183 -0.419", "O 0.461 -0.599 1.747", "H -0.778 -2.977 1.543", "H -2.171 -2.591 0.761", "H 1.440 -1.293 -2.763", "H -0.051 -3.193 -2.894", "H 1.877 -3.258 -1.425", "H -4.169 1.162 -0.081", "H -3.645 0.349 2.142", "H -2.547 2.328 1.290", "H 0.460 1.543 0.127", "H -1.404 2.354 -1.611", "H 0.624 1.948 -2.883", "H -1.059 0.210 -2.717", "H -1.830 -1.917 2.223", "H 1.414 3.593 1.010", "H 1.623 2.207 1.700", "H 3.095 0.429 0.529", "H 3.524 -0.755 -0.394", "H 1.261 0.007 1.806", "H 1.384 0.492 -0.709"], "saddle 8": ["N -0.082 -2.160 0.732", "Si 0.639 -0.548 -0.086", "O 1.143 -1.324 -1.455", "Si 0.693 -2.060 -2.844", "O -0.918 -0.019 -0.380", "Si -2.245 0.585 0.374", "N 1.269 1.214 -0.719", "Si 0.391 1.961 -2.100", "F -0.003 0.551 2.077", "O 0.809 2.951 1.643", "O -0.741 -1.397 3.593", "O 1.980 -0.645 0.920", "H 0.625 -2.901 0.751", "H -0.895 -2.534 0.233", "H 1.478 -1.501 -3.970", "H -0.754 -1.859 -3.106", "H 0.964 -3.516 -2.741", "H -3.318 0.589 -0.655", "H -2.690 -0.277 1.494", "H -2.063 1.979 0.837", "H 1.232 1.876 0.082", "H 1.305 2.948 -2.721", "H 0.040 0.919 -3.082", "H -0.802 2.644 -1.568", "H -0.375 -2.016 1.712", "H 0.044 3.499 1.415", "H 0.425 2.072 1.914", "H -0.500 -0.565 3.101", "H -1.702 -1.354 3.701", "H 1.784 -0.229 1.775", "H 2.269 1.115 -0.928"], "saddle 9": ["N -1.840 -0.796 -0.015", "Si -0.312 0.013 -0.628", "O -0.677 0.996 -1.874", "Si -0.210 2.286 -2.785", "O 0.271 -1.341 -1.416", "Si 0.559 -1.866 -2.944", "N 0.977 0.239 0.444", "Si 2.354 -0.811 0.563", "F 0.273 2.231 2.445", "O 0.212 0.140 3.932", "O -1.262 -1.677 2.555", "O -1.287 1.640 0.611", "H -2.087 -1.620 -0.575", "H -2.650 -0.168 0.007", "H 1.262 2.281 -2.955", "H -0.627 3.542 -2.114", "H -0.876 2.175 -4.102", "H -0.717 -2.181 -3.635", "H 1.387 -3.091 -2.857", "H 1.283 -0.832 -3.726", "H 0.928 0.980 1.150", "H 3.217 -0.247 1.632", "H 3.139 -0.869 -0.695", "H 1.993 -2.201 0.939", "H -1.691 -1.130 0.976", "H 1.127 -0.167 4.017", "H 0.265 0.975 3.376", "H -0.726 -1.015 3.068", "H -2.024 -1.880 3.119", "H -1.555 2.421 0.105", "H -0.705 1.972 1.383"]}, "run_times": ["search by a learned potential (OrbMol-v2) plus a model of solvation (31 atoms): 803 s on 32 vCPUs (Intel Xeon).", "convergence of saddles, with the descents to their ends, by B3LYP-D4 in C-PCM water, in PySCF, 13 runs (31 atoms): 382 to 931 s each on 16 vCPUs (AMD EPYC, Intel Xeon).", "relaxation of the lowest candidates by B3LYP-D4 in C-PCM water, in PySCF, 8 runs (31 atoms): 469 to 971 s each on 16 vCPUs (AMD EPYC).", "vibrations by B3LYP-D4 in C-PCM water, in PySCF, 17 runs (31 atoms): 617 to 960 s each on 32 vCPUs (AMD EPYC, Intel Xeon).", "def2-TZVPD single points in PySCF, in four functionals in SMD water, and in ωB97M-V also in C-PCM and a vacuum, 20 runs (31 atoms): 545 to 1,015 s each on 8 vCPUs (AMD EPYC, Intel Xeon).", "search by a learned potential (OrbMol-v2) plus a model of solvation, 3 runs (11 to 20 atoms): 150 to 245 s each on 16 vCPUs (AMD EPYC).", "relaxation of the lowest candidates by B3LYP-D4 in C-PCM water, in PySCF (20 atoms): 224 s on 8 vCPUs (Intel Xeon).", "vibrations by B3LYP-D4 in C-PCM water, in PySCF, 2 runs (15 to 20 atoms): 123 to 406 s each on 16 vCPUs (AMD EPYC).", "relaxation of the lowest candidates by B3LYP-D4 in C-PCM water, in PySCF, 4 runs (2 to 15 atoms): 12 to 225 s each on 4 vCPUs (AMD EPYC).", "vibrations by B3LYP-D4 in C-PCM water, in PySCF, 3 runs (2 to 11 atoms): 7 to 113 s each on 4 vCPUs (AMD EPYC).", "search by a learned potential (OrbMol-v2) plus a model of solvation, 2 runs (2 to 7 atoms): 11 to 22 s each on 4 vCPUs (AMD EPYC).", "def2-TZVPD single points in PySCF, in four functionals in SMD water, and in ωB97M-V also in C-PCM and a vacuum, 5 runs (2 to 20 atoms): 11 to 316 s each on 4 vCPUs (AMD EPYC)."]}